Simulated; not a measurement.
{"formula": "CaRuGe3", "space_group": "I4mm", "property": "relaxed structure and formation energy", "method": {"name": "r²SCAN", "program": "dft", "known_error": "On alloys and other crystals with few anions or none in our tests, it missed measured formation enthalpies by 0.05 eV per atom and volumes by 1.5% on average. Its competing phases and elements may have used any of our builds. Put on one zero, their energies agreed within 0.13 meV per atom in nine of ten, but about one magnetic run in fifty ended in another state."}, "notes": ["A learned potential took the relaxation's first steps, and DFT finished it. No distortion of lower symmetry was looked for, except any that an order of spins or orbitals brings, so the crystal may be unstable against one.", "The hull is built from a list of measured and predicted phases of these elements, in the same method. Most of those were relaxed by a learned potential and then loosely by DFT, which in a few left the potential's cell as it was.", "In our tests the cohesive energies of 22 transition metals missed by 0.4 eV per atom on average, and a compound carries its elements' errors in proportion.", "The states at the Fermi level are averaged over about 0.1 eV.", "A label such as Ge1 counts that element's sites, in the structure's order.", "The formation energy is relative to fcc Ca, hcp Ru and diamond Ge.", "Our list of phases has no other structure of this formula, so none was compared."], "values": {"formation_energy_eV_per_atom": -0.395, "energy_above_hull_meV_per_atom": 87, "cohesive_energy_eV_per_atom": 4.4, "band_gap_eV": 0.0, "states_at_fermi_level_per_eV_per_atom": 0.51, "unenhanced_sommerfeld_coefficient_mJ_per_K2_per_mol_of_atoms": 1.21, "density_g_per_cm3": 6.14, "volume_Å3_per_atom": 19.42, "magnetic_order": "none", "dimensions_of_bonding": 3, "is_polar": true, "nearest_neighbours_Å": {"Ru–Ge": 2.35, "Ca–Ge": 3.21}, "neighbours": {"Ca": "12 Ge (4 at 3.21, 4 at 3.29 and 4 at 3.39 Å) and 5 Ru (4 at 3.46 and 1 at 3.51 Å)", "Ru": "5 Ge (1 at 2.35 and 4 at 2.43 Å) and 5 Ca (4 at 3.46 and 1 at 3.51 Å)", "Ge1": "1 Ru at 2.35 Å, 4 Ge at 2.74 Å and 4 Ca at 3.21 Å", "Ge2": "2 Ru at 2.43 Å (129° apart), 2 Ge at 2.74 Å and 4 Ca (2 at 3.29 and 2 at 3.39 Å) [4 more Ge at 3.10 Å]"}, "lowest_mixture_of_other_formulas": [{"formula": "Ru2Ge3", "space_group": "Pbcn", "share_of_atoms": 0.5, "formation_energy_eV_per_atom": -0.326, "structure_is_from": "the Materials Project"}, {"formula": "CaGe2", "space_group": "R-3m", "share_of_atoms": 0.3, "formation_energy_eV_per_atom": -0.56, "structure_is_from": "the Materials Project"}, {"formula": "CaGe", "space_group": "Cmcm", "share_of_atoms": 0.2, "formation_energy_eV_per_atom": -0.757, "structure_is_from": "the Materials Project"}], "energy_above_that_mixture_meV_per_atom": 87}, "structure": {"cell": {"a": 4.388, "c": 10.086}, "sites": [["Ca", "2a", 0, 0, 0], ["Ru", "2a", 0, 0, 0.3477], ["Ge", "2a", 0, 0, 0.5807], ["Ge", "4b", 0, 0.5, 0.2434]], "relaxed_in": "r²SCAN", "before_relaxation": {"source": "a calculated one from the Alexandria database", "space_group": "I4mm", "cell": {"a": 4.427, "c": 10.176}, "sites": [["Ca", "2a", 0, 0, 0], ["Ru", "2a", 0, 0, 0.3498], ["Ge", "2a", 0, 0, 0.5825], ["Ge", "4b", 0, 0.5, 0.2454]]}}, "notes_on_the_results": {"notes": ["No lower state came from starting with parallel or opposed spins."]}, "run_times": {"relaxation_and_ground_state": ["The learned potential PET-MAD, first guess at the structure, which DFT may not use (5 atoms): 14 s on 4 vCPUs (AMD EPYC).", "r²SCAN single point, 10 runs: from 8 s (5 atoms, 400 k-points, light settings) to 26 s (10 atoms, 216 k-points, spin-polarised, light settings) on 4 vCPUs (AMD EPYC), summing to 2.1 min.", "r²SCAN single point (10 atoms, 256 k-points, spin-polarised, light settings): 14 s on 16 vCPUs (AMD EPYC).", "r²SCAN relaxation (5 atoms, 400 k-points, 6 steps): 18 s on 4 vCPUs (AMD EPYC).", "r²SCAN single point with band energies (5 atoms, 512 k-points, bands at 199 k-points): 23 s on 4 vCPUs (AMD EPYC).", "Together these used 16 vCPU-minutes."]}}